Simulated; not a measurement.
{"material": "amorphous SiO₂/largely crystalline HfO₂ with an oxide layer of 75% Eu and 25% Ga", "family": "dipole layers between amorphous silica and largely crystalline hafnia", "design": {"dopant": "Ga", "codopant": "Eu", "share": 75}, "added_cations_1e14_per_cm2": {"Eu": 5.44, "Ga": 1.81}, "method": "Learned potentials made this structure. NEP89 quenched the two films, and PET-MAD relaxed them, and then, with every mass set to 25 u, melted the middle of the stack at 5000 K, held it at 3200 K for 4.5 ps, cooled it to 1400 K in 9 ps and then to 100 K, and relaxed it. r²SCAN in VASP at 420 eV (PAW, Γ point, dipole correction) then relaxed it for up to 12 steps, towards 0.12 eV/Å. Atoms tagged 0 stayed where the potentials put them, and those tagged 2 moved as one body. A threshold shift is the vacuum step of a blank, which is the same stack with a layer of HfO₂, less this stack's. The learned potential is poor for open 4f shells, so it melted Y in place of Eu, and only the DFT relaxation tells the two apart. There Eu is trivalent, with its 4f electrons held in the core, so their levels are left out of the gap. Our DFT code has no PAW file of Eu, Gd or Yb with 4f in the core, so VASP calculated these cells. The undoped ones are our DFT code's.", "check_against_measurements": "This method missed its check: for six elements, differences between mean shifts were 0.32 V off, where 0.25 was allowed and predicting no change gives 0.44. That supports a large change's direction, and not its size. The other quantities are unchecked. No measured shift was compared for Eu. No measured shift was compared for Ga.", "limits": "There is no silicon channel, gate metal or fixed charge, and the layer was put at the interface by hand. The potentials have no explicit long-range electrostatics. PET-MAD's energies favour large dipoles more than r²SCAN's do, so it probably exaggerates differences between layers. The slab's free faces can set its gap. The melt's height is fixed by an assumed volume for each oxide, which the added thickness mostly repeats.", "note": "This is one small glass. Its step scatters from glass to glass by 0.6 to 1.2 V, depending on the layer, so only the mean of many is a prediction. A state's shares are of its weight inside VASP's PAW spheres, and another division would give other shares.", "zero_of_the_shifts": "The blank only adds HfO₂ to HfO₂, which should shift nothing, yet its vacuum step lies 0.26 ± 0.05 V from that of the stack with no layer, for an unknown cause. So the zero of these shifts is unsure by about that much, and those from the blank were mostly more negative than the measured ones.", "threshold_shift_of_all_cells_V": {"mean": -0.338, "standard_error": 0.074, "cells": 128, "mean_from_the_stack_with_no_layer": -0.073}, "r2SCAN": {"vacuum_step_hafnia_less_silica_eV": -2.225, "slab_gap_eV": 2.535, "highest_filled_state_shares": {"O": 0.89, "Si": 0.0, "Hf": 0.02, "Eu": 0.09, "Ga": 0.0}, "lowest_empty_state_shares": {"O": 0.18, "Si": 0.0, "Hf": 0.81, "Eu": 0.01, "Ga": 0.0}, "threshold_shift_V": 0.887, "largest_force_left_eV_per_angstrom": 0.062, "dopants": {"Eu": {"effective_coordination_number": 5.52, "oxygen_bond_angstrom": 2.326, "share_of_its_oxygens_on_Si": 0.38, "share_of_its_oxygens_on_Hf": 0.66}, "Ga": {"effective_coordination_number": 3.94, "oxygen_bond_angstrom": 1.864, "share_of_its_oxygens_on_Si": 0.43, "share_of_its_oxygens_on_Hf": 0.43}}, "Si_O_Si_bridges": 43, "oxygens_on_one_Si": 10, "O_O_bonds": 0}, "structure_from_the_learned_potentials": {"cell_angstrom": [10.5, 10.5, 30.0], "elements": "O Si O O O O Si O O O Si O O O Si O O Si O Si O Si O O O Si O Si Si O Si Si O O O O Si O O O O O Si O O O O O Si Si Si Si O O O O O O O O Si O O Si Si Si O O Si O Si O Hf O O O Hf Hf Hf O O O Hf Hf O O O Hf Hf O O Hf O O O O Hf O O Hf Hf Hf O O O O O O Hf O Hf O O O O O Hf O Hf Hf O Hf O Hf O O O O O O Hf O Hf O O O O O Hf Hf O O O O O Eu Eu O O O Eu O O O Ga Eu O O O Eu O Eu Ga O", "tags": "10101111011001011011101010001011110111000010000100101010010000010110110022222221112212211212111112211222112221112121212121212121221122121211121111111111111111111111", "positions_angstrom": [[8.06, 2.281, 11.473], [9.276, 6.598, 9.182], [1.077, 9.771, 10.087], [2.996, 5.014, 5.465], [6.82, 0.024, 11.512], [9.087, 6.785, 13.33], [2.968, 7.099, 12.204], [9.542, 8.872, 15.045], [1.563, 6.036, 7.196], [8.73, 6.395, 10.676], [0.078, 0.13, 11.034], [9.256, 2.443, 7.749], [2.486, 1.594, 9.189], [7.381, 8.697, 13.462], [8.118, 1.306, 7.638], [9.127, 0.069, 10.337], [4.499, 4.311, 12.589], [5.619, 5.34, 8.736], [2.932, 10.306, 11.814], [2.594, 9.426, 10.497], [9.292, 4.435, 12.239], [3.418, 9.474, 7.719], [2.206, 3.462, 13.744], [8.483, 7.932, 8.663], [2.526, 7.978, 13.438], [4.455, 5.193, 6.168], [5.246, 6.572, 5.805], [1.819, 4.564, 6.532], [6.672, 10.116, 13.084], [4.248, 5.209, 7.826], [3.874, 0.246, 13.043], [1.506, 2.592, 10.031], [9.812, 2.221, 13.577], [2.276, 5.648, 12.227], [0.328, 7.123, 9.128], [4.607, 6.873, 12.39], [8.453, 7.879, 14.342], [2.468, 3.423, 11.024], [0.644, 3.569, 9.036], [4.739, 2.2, 7.882], [10.146, 8.079, 6.754], [4.772, 8.794, 7.143], [8.505, 5.832, 12.154], [6.522, 4.073, 8.217], [7.016, 1.912, 6.604], [3.622, 9.763, 9.322], [6.17, 6.789, 8.264], [2.726, 7.84, 10.8], [5.922, 2.996, 7.126], [5.887, 7.631, 6.89], [7.797, 0.938, 10.584], [8.675, 8.676, 7.238], [10.147, 3.626, 15.92], [8.685, 10.321, 7.287], [0.529, 1.702, 10.944], [0.257, 4.085, 6.429], [2.465, 3.141, 7.053], [3.077, 10.446, 14.443], [2.119, 8.528, 7.572], [7.323, 1.287, 9.053], [10.026, 3.853, 7.882], [3.101, 0.407, 6.986], [5.366, 3.873, 5.866], [5.38, 5.531, 11.908], [0.922, 7.451, 7.635], [8.652, 3.047, 12.782], [6.9, 5.629, 12.429], [9.201, 5.213, 8.283], [2.816, 4.132, 12.422], [5.37, 5.316, 10.313], [3.167, 1.871, 7.734], [7.318, 8.254, 6.4], [9.646, 2.386, 23.006], [8.291, 9.39, 24.466], [3.041, 5.885, 24.476], [8.291, 5.885, 24.468], [9.659, 5.884, 22.999], [6.99, 4.133, 24.105], [9.659, 9.387, 22.997], [0.113, 4.133, 19.323], [4.124, 9.334, 20.896], [1.672, 8.848, 19.894], [1.744, 7.635, 24.106], [6.996, 7.636, 24.097], [1.6, 6.255, 20.62], [8.233, 0.65, 22.516], [5.841, 2.388, 24.534], [1.837, 8.638, 17.707], [0.087, 7.508, 19.964], [2.983, 4.128, 22.525], [5.255, 9.675, 16.282], [1.736, 0.638, 24.113], [0.002, 9.445, 17.596], [2.021, 4.87, 16.824], [5.358, 0.848, 18.977], [6.832, 2.557, 16.382], [7.616, 7.892, 20.564], [0.589, 2.386, 24.535], [5.512, 4.133, 22.721], [5.864, 0.807, 17.048], [5.303, 4.3, 20.12], [4.407, 5.886, 23.003], [0.263, 4.133, 22.723], [5.851, 5.891, 24.526], [1.052, 1.199, 15.485], [7.24, 2.911, 20.147], [2.995, 7.638, 22.522], [5.511, 0.64, 22.721], [4.395, 2.387, 23.012], [7.883, 0.083, 16.982], [6.373, 1.073, 20.629], [4.402, 5.928, 20.941], [5.852, 9.384, 24.527], [3.277, 7.199, 18.414], [5.522, 7.637, 22.709], [4.287, 1.798, 16.178], [6.99, 0.638, 24.104], [6.925, 5.762, 20.33], [4.406, 9.387, 23.005], [0.179, 4.89, 17.447], [3.032, 2.389, 24.494], [3.246, 7.549, 20.389], [8.234, 4.127, 22.517], [8.455, 4.566, 19.833], [0.6, 5.889, 24.53], [6.801, 9.636, 20.563], [3.04, 9.389, 24.477], [4.711, 2.34, 20.935], [0.263, 0.64, 22.722], [2.982, 0.649, 22.526], [3.894, 5.365, 17.268], [4.435, 1.696, 12.91], [1.738, 4.133, 24.112], [8.283, 2.388, 24.485], [2.636, 0.034, 17.827], [0.274, 7.636, 22.713], [8.542, 4.919, 17.908], [8.246, 7.638, 22.512], [8.769, 8.827, 17.073], [1.852, 4.101, 20.499], [3.373, 4.212, 19.265], [0.599, 9.383, 24.528], [8.42, 7.785, 18.77], [9.439, 6.052, 20.868], [0.043, 10.056, 12.51], [8.577, 1.775, 15.501], [5.413, 2.825, 14.449], [7.892, 7.21, 15.734], [5.088, 6.772, 16.433], [4.838, 4.476, 15.679], [1.065, 9.452, 14.229], [5.636, 4.702, 18.242], [5.098, 9.641, 13.204], [7.051, 0.753, 14.149], [2.756, 0.857, 16.138], [4.329, 8.257, 15.048], [0.389, 6.876, 18.035], [9.448, 8.924, 20.875], [7.57, 3.391, 13.952], [2.986, 0.59, 20.03], [1.675, 2.192, 20.578], [6.804, 5.236, 16.421], [0.764, 2.836, 14.628], [2.276, 8.365, 15.884]]}, "structure_after_r2SCAN": {"cell_angstrom": [10.5, 10.5, 30.0], "elements": "O Si O O O O Si O O O Si O O O Si O O Si O Si O Si O O O Si O Si Si O Si Si O O O O Si O O O O O Si O O O O O Si Si Si Si O O O O O O O O Si O O Si Si Si O O Si O Si O Hf O O O Hf Hf Hf O O O Hf Hf O O O Hf Hf O O Hf O O O O Hf O O Hf Hf Hf O O O O O O Hf O Hf O O O O O Hf O Hf Hf O Hf O Hf O O O O O O Hf O Hf O O O O O Hf Hf O O O O O Eu Eu O O O Eu O O O Ga Eu O O O Eu O Eu Ga O", "tags": "10101111011001011011101010001011110111000010000100101010010000010110110022222221112212211212111112211222112221112121212121212121221122121211121111111111111111111111", "positions_angstrom": [[8.042, 2.211, 11.494], [9.276, 6.598, 9.182], [1.06, 9.71, 10.036], [2.996, 5.014, 5.465], [6.858, -0.088, 11.466], [9.09, 6.759, 13.318], [2.958, 7.038, 12.156], [9.412, 8.906, 15.01], [1.563, 6.036, 7.196], [8.717, 6.388, 10.672], [0.056, 0.078, 10.975], [9.256, 2.443, 7.749], [2.486, 1.594, 9.189], [7.254, 8.556, 13.471], [8.118, 1.306, 7.638], [9.127, 0.047, 10.241], [4.511, 4.255, 12.571], [5.619, 5.34, 8.736], [2.825, 10.213, 11.819], [2.572, 9.365, 10.462], [9.276, 4.394, 12.212], [3.418, 9.474, 7.719], [2.232, 3.436, 13.766], [8.483, 7.932, 8.663], [2.476, 7.904, 13.378], [4.455, 5.193, 6.168], [5.246, 6.572, 5.805], [1.819, 4.564, 6.532], [6.637, 10.011, 13.026], [4.248, 5.209, 7.826], [3.819, 0.17, 12.998], [1.487, 2.567, 10.025], [9.845, 2.183, 13.539], [2.289, 5.58, 12.182], [0.328, 7.123, 9.128], [4.595, 6.818, 12.406], [8.399, 7.819, 14.334], [2.459, 3.358, 11.035], [0.644, 3.569, 9.036], [4.739, 2.2, 7.882], [10.146, 8.079, 6.754], [4.772, 8.794, 7.143], [8.503, 5.798, 12.138], [6.522, 4.073, 8.217], [7.016, 1.912, 6.604], [3.622, 9.763, 9.322], [6.17, 6.789, 8.264], [2.752, 7.776, 10.743], [5.922, 2.996, 7.126], [5.887, 7.631, 6.89], [7.798, 0.889, 10.564], [8.675, 8.676, 7.238], [10.134, 3.563, 15.918], [8.685, 10.321, 7.287], [0.514, 1.648, 10.912], [0.257, 4.085, 6.429], [2.465, 3.141, 7.053], [3.079, 10.353, 14.428], [2.119, 8.528, 7.572], [7.323, 1.287, 9.053], [10.026, 3.853, 7.882], [3.101, 0.407, 6.986], [5.366, 3.873, 5.866], [5.381, 5.488, 11.905], [0.922, 7.451, 7.635], [8.657, 3.001, 12.779], [6.9, 5.583, 12.426], [9.201, 5.213, 8.283], [2.83, 4.068, 12.416], [5.356, 5.309, 10.31], [3.167, 1.871, 7.734], [7.318, 8.254, 6.4], [9.587, 2.268, 22.995], [8.232, 9.272, 24.455], [2.981, 5.768, 24.465], [8.231, 5.768, 24.457], [9.599, 5.767, 22.988], [6.93, 4.016, 24.094], [9.599, 9.269, 22.986], [0.076, 4.032, 19.364], [4.076, 9.194, 20.905], [1.634, 8.704, 19.843], [1.685, 7.518, 24.095], [6.936, 7.519, 24.086], [1.549, 6.146, 20.612], [8.173, 0.532, 22.505], [5.782, 2.27, 24.523], [1.821, 8.465, 17.665], [0.038, 7.397, 19.945], [2.923, 4.011, 22.514], [5.314, 9.567, 16.227], [1.677, 0.52, 24.102], [-0.002, 9.283, 17.499], [2.011, 4.672, 16.97], [5.344, 0.702, 18.984], [6.831, 2.41, 16.38], [7.589, 7.749, 20.555], [0.529, 2.268, 24.524], [5.452, 4.016, 22.71], [5.85, 0.69, 17.058], [5.274, 4.173, 20.14], [4.347, 5.768, 22.992], [0.203, 4.016, 22.712], [5.791, 5.773, 24.515], [1.03, 1.126, 15.449], [7.243, 2.747, 20.172], [2.936, 7.52, 22.511], [5.451, 0.522, 22.71], [4.335, 2.27, 23.002], [7.859, -0.043, 17.052], [6.341, 0.928, 20.635], [4.359, 5.815, 20.943], [5.792, 9.267, 24.516], [3.262, 7.062, 18.418], [5.462, 7.52, 22.698], [4.278, 1.66, 16.198], [6.93, 0.521, 24.094], [6.893, 5.62, 20.325], [4.346, 9.27, 22.994], [0.153, 4.774, 17.474], [2.973, 2.271, 24.483], [3.189, 7.418, 20.382], [8.174, 4.009, 22.506], [8.436, 4.418, 19.87], [0.54, 5.772, 24.519], [6.769, 9.485, 20.597], [2.981, 9.271, 24.466], [4.703, 2.214, 20.945], [0.203, 0.523, 22.711], [2.922, 0.532, 22.516], [3.905, 5.224, 17.297], [4.339, 1.63, 12.827], [1.678, 4.015, 24.101], [8.224, 2.27, 24.474], [2.604, -0.133, 17.77], [0.214, 7.519, 22.702], [8.532, 4.784, 17.966], [8.187, 7.52, 22.501], [8.736, 8.711, 17.068], [1.806, 4.001, 20.518], [3.361, 4.059, 19.334], [0.539, 9.266, 24.518], [8.434, 7.69, 18.779], [9.381, 5.96, 20.87], [-0.051, 9.984, 12.442], [8.624, 1.586, 15.488], [5.394, 2.707, 14.404], [7.914, 7.111, 15.732], [5.121, 6.621, 16.471], [4.755, 4.345, 15.698], [1.011, 9.38, 14.186], [5.604, 4.534, 18.261], [5.052, 9.583, 13.098], [7.03, 0.649, 14.088], [2.734, 0.736, 16.112], [4.371, 8.102, 14.986], [0.377, 6.745, 18.027], [9.42, 8.799, 20.886], [7.594, 3.334, 13.972], [2.926, 0.468, 19.989], [1.617, 2.106, 20.619], [6.836, 5.048, 16.391], [0.773, 2.797, 14.624], [2.297, 8.195, 15.859]]}, "run_times": ["melt and quench of 2 cells with the learned potential PET-MAD, 64 runs (164 atoms): 2,820 to 4,438 s each on 4 vCPUs (AMD EPYC, Intel Xeon).", "r²SCAN relaxation in VASP, 128 runs (164 atoms): 998 to 4,667 s each on 16 vCPUs (AMD EPYC, Intel Xeon).", "HSE06 single point in VASP, 4 runs (164 atoms): 1,735 to 1,908 s each on 16 vCPUs (AMD EPYC, Intel Xeon)."]}